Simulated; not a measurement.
{"formula": "Tl3Cr2UTe6", "space_group": "C2/m", "property": "magnetic ground state among collinear orders", "method": {"name": "r²SCAN+rVV10", "program": "dft", "known_error": "On compounds of Ce, Yb and the actinides in our tests, it told rightly whether a magnet has a net moment or is an antiferromagnet in 29 of 41, and gave moments to 30 of 43 that have no magnetic order. Its competing phases and elements may have used any of our builds. Put on one zero, their energies agreed within 0.13 meV per atom in nine of ten, but about one magnetic run in fifty ended in another state."}, "notes": ["The moments are spins alone, and a site's is that within a sphere whose radius is about 0.4 of its atom's shortest bond.", "A label such as Te1 counts that element's sites, in the structure's order.", "The values with spin–orbit coupling rest on a further run, with no atom moved and the spins started along c. All the others leave it out. A small change in an actinide's spin doesn't show that the coupling matters little.", "The polarisation is averaged over about 0.1 eV.", "Moments that are too large can reverse the polarisation's sign, as they do in iron.", "A partly filled 5f shell has several states in r²SCAN, and a calculation can end in one that is up to 0.1 eV per atom above the lowest, with another gap and another ranking of the magnetic orders. In our tests, r²SCAN's volumes for metals with moments on uranium ran from 4% too small to 7% too large.", "The moments on uranium are the spins alone, without the orbital moment, which opposes the spin and is usually as large or larger. The real moments on uranium, and their order, may be quite different, and in many such metals they vanish.", "In our tests, without rVV10, r²SCAN made most magnetic metals' net moments too large, a few by over half. A weak moment can be several times too large, and even a large one may not be real."], "caution": "Some of these results are doubtful; see the notes after them.", "structure": {"cell": {"a": 7.275, "b": 12.511, "c": 8.421, "beta": 106.9}, "sites": [["Tl", "2a", 0, 0, 0], ["Tl", "4g", 0, 0.3462, 0], ["Cr", "4h", 0, 0.1676, 0.5], ["U", "2d", 0, 0.5, 0.5], ["Te", "4i", 0.2041, 0, 0.6938], ["Te", "8j", 0.2479, 0.3201, 0.7036]], "relaxed_in": "r²SCAN+rVV10", "starting_structure": "a calculated one from the Alexandria database"}, "values": {"magnetic_order": "ferromagnetic", "kind_of_order_is_decided_in_this_method": true, "net_moment_μB_per_formula_unit": 9.01, "magnetisation_T": 0.29, "site_moments_μB": {"Cr": 3.42, "U": 2.45, "Te1": -0.13, "Te2": -0.13}, "spin_polarisation_at_fermi_level_percent": 95, "with_spin_orbit": {"sizes_of_spin_moments_μB": {"Cr": 3.45, "U": 2.25}, "net_spin_moment_μB_per_formula_unit": 8.91}, "without_it_on_the_same_k_points": {"sizes_of_spin_moments_μB": {"Cr": 3.42, "U": 2.45}, "net_spin_moment_μB_per_formula_unit": 9.0}, "list_of_orders": [{"order": "parallel spins", "energy_meV_per_magnetic_atom": 0}, {"order": "spins opposed in none of the Cr–U pairs at 4.16 Å and half of the Cr–Cr pairs at 8.40 Å", "energy_meV_per_magnetic_atom": 8.6}, {"order": "spins opposed in none of the Cr–U pairs at 4.16 Å and all of the Cr–Cr pairs at 8.40 Å", "energy_meV_per_magnetic_atom": 19.3}, {"order": "spins opposed in all of the Cr–U pairs at 4.16 Å and none of the Cr–Cr pairs at 8.40 Å", "energy_meV_per_magnetic_atom": 73}, {"order": "Cr opposed to U (spins opposed in all of the Cr–U pairs at 4.16 Å and none of the Cr–Cr pairs at 8.40 Å)", "energy_meV_per_magnetic_atom": 96}]}, "ground_state": {"method": "r²SCAN+rVV10", "program": "dft", "energy_above_hull_meV_per_atom": 29}, "notes_on_the_results": {"notes": ["By their coarse meshes of k-points, the list's energies can be several meV off.", "This is the lowest state found from 15 collinear starts. The list's distances and energies, per Cr or U atom, are from rougher runs with fewer k-points, on the structure relaxed from parallel spins. With the two compared states relaxed and with the full k-points, the best other state of short period (spins opposed in none of the Cr–U pairs at 4.16 Å and all of Cr–Cr at 8.40 Å) lies 17.7 meV per Cr or U atom higher. An order that turns over less often, as with two layers up and two down, or unevenly, as with one spin in four, lies closer to parallel spins, at +7.4 meV per Cr or U atom with the full k-points, but isn't counted as the best other state. The list leaves out further states, from +65 up.", "It isn't a half-metal: the minority spin has a gap of 0.72 eV, but the Fermi level lies 0.14 eV below it. DFT can miss strong correlation in the 5f bands of uranium, so the real states at the Fermi level may be quite different."]}}